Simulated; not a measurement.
{"formula": "Ce2Ni5C3", "space_group": "P4/mbm", "property": "Bader charges", "method": {"name": "r²SCAN, with Bader's analysis of the density", "program": "our DFT code", "known_error": "In our tests on over 100 crystals, our DFT code's and VASP's mean charges of an element differed by 0.01 e in the median, and by about 0.3 e at most, in perchlorates, where our DFT code's match a calculation with all the electrons."}, "notes": ["Sites are numbered by element in the order of the structure's list, and are given only where an element's atoms differ by 0.05 e or more.", "A Bader charge is not an oxidation state: in a salt it's usually smaller, and in an alloy it also counts how the atoms share the space.", "Our own script averages the atoms' charges, and gives any maximum of the density on a bond between two like atoms of a non-metal or metalloid to those atoms.", "Electrons between the atoms, as in an electride, count as an atom's unless the density has a maximum there.", "The remaining notes are on the crystal's structure and ground state.", "r²SCAN leaves the 4f electron of trivalent Ce at the Fermi level, which can make an insulator a metal. A partly filled 4f shell has several states in r²SCAN, and a calculation can end in one that is up to 0.1 eV per atom above the lowest.", "r²SCAN can give a metal moments that are too large, or that the real one lacks, and can choose the wrong order."], "caution": "The crystal's structure or ground state is in some doubt; see the notes after the results.", "values": {"mean_charges_e": {"Ce": 1.57, "Ni": -0.06, "C": -0.94}, "charges_of_unlike_sites_e": {"C1": -1.16, "C2": -0.83}, "mean_basin_volumes_Å3": {"Ce": 19.1, "Ni": 13.3, "C": 9.8}}, "structure": {"cell": {"a": 8.229, "c": 3.951}, "sites": [["Ce", "4g", 0.1602, 0.6602, 0], ["Ni", "2a", 0, 0, 0], ["Ni", "8j", 0.0765, 0.2122, 0.5], ["C", "2b", 0, 0, 0.5], ["C", "4h", 0.4416, 0.9416, 0.5]], "relaxed_in": "r²SCAN", "starting_structure": "a calculated one from the Materials Project"}, "ground_state": {"method": "r²SCAN", "program": "our DFT code", "energy_above_hull_meV_per_atom": 0, "magnetic_order": "ferromagnetic", "kind_of_order_is_decided_in_this_method": false}, "notes_on_the_results": {"notes": ["The remaining notes are on the crystal's structure and ground state.", "The magnetic order is undecided, since the lowest states are too close to rank with confidence."]}, "run_times": {"this_property": ["Our DFT code, r²SCAN single point with Bader charges (40 atoms, 200 k-points, spin-polarised): 10 min on 16 vCPUs (AMD EPYC)."]}}